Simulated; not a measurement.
{"formula": "Fe5NiRh2", "space_group": "I4/mmm", "property": "orbital make-up of the electronic states", "method": {"name": "r²SCAN, with Löwdin's projections of the states", "program": "our DFT code", "known_error": "In our tests on 61 crystals, our DFT code and VASP agreed within 0.05 eV on a centre and 1 point on a share nine times in ten, but another choice of orbitals often changes a share by 10 to 60% of itself, and typically moves a centre by 0.1 eV, or by 0.3 for an early metal's d and 0.7 for a metal's p."}, "notes": ["Our DFT code projects the states on free atoms' orbitals, made orthogonal by Löwdin's method, and our own script averages over energy, so counts and shares are approximate.", "A shell's centre is the mean energy of the middle 80% of its filled states, over all its element's atoms, and its marks are the means around their 10% and 90% points. Its count includes its share of the bonds, so a formally empty shell has one too.", "Energies are from the Fermi level, and states are counted down to −12 eV. A shell may have gaps between its marks, so its centre is a mean and needn't be a level. Weight in a distant band can pull a mark far out, and the centre too.", "Densities of states are of both spins, and are converged to about 5%, except beside narrow peaks and in dips. Those at the Fermi level are averaged over about 0.1 eV, so beside a steep edge they take in its tail.", "The rest of the states lies in shells that aren't named, such as most elements' outer s, or in no orbital, as between the atoms. Most metals' empty p shells aren't projected on, so their neighbours' counts and shares take in part of that weight.", "The remaining notes are on the crystal's structure and ground state.", "r²SCAN puts the magnetic metals Cr, Fe and Co too low in energy beside many of their compounds, so one that has been made can seem unstable, most of all where that element is among its competing phases.", "r²SCAN can give a metal moments that are too large, or that the real one lacks, and can choose the wrong order."], "caution": "The crystal's structure or ground state is in some doubt; see the notes after the results.", "structure": {"cell": {"a": 4.145, "c": 11.661}, "sites": [["Fe", "2a", 0, 0, 0], ["Fe", "8g", 0, 0.5, 0.1191], ["Ni", "2b", 0, 0, 0.5], ["Rh", "4e", 0, 0, 0.2514]], "relaxed_in": "r²SCAN", "starting_structure": "a calculated one from the Alexandria database"}, "values": {"filled_shells": {"Fe 3d": {"electrons_per_atom": 6.6, "centre_eV": -3.35, "lower_mark_eV": -5.4, "upper_mark_eV": -1.2}, "Ni 3d": {"electrons_per_atom": 8.8, "centre_eV": -2.91, "lower_mark_eV": -4.7, "upper_mark_eV": -1.5}, "Rh 4d": {"electrons_per_atom": 8.4, "centre_eV": -3.29, "lower_mark_eV": -5.5, "upper_mark_eV": -1.4}}, "states_at_the_fermi_level_per_eV_per_atom": 0.66, "mean_states_per_eV_per_atom_in_ranges_from_the_fermi_level": {"−1.5 to 0 eV": 0.71, "−0.3 to 0 eV": 0.49, "0 to 0.3 eV": 0.85, "0 to 1.5 eV": 1.01}, "shares_at_the_fermi_level_percent": {"Fe 3d": 58, "Ni 3d": 20, "Rh 4d": 8, "the rest": 14}, "states_at_the_fermi_level_per_eV_per_atom_of_its_element": {"Fe 3d": 0.62, "Ni 3d": 1.05, "Rh 4d": 0.2}}, "ground_state": {"method": "r²SCAN", "program": "our DFT code", "energy_above_hull_meV_per_atom": 39, "magnetic_order": "ferromagnetic"}, "notes_on_the_results": {"notes": ["Within 1.5 eV of the Fermi level the density of states, per eV and atom and averaged over about 0.1 eV, is highest (1.40) at −1.25 eV. Within 1.5 eV of the Fermi level it is lowest (0.18) at −0.40 eV.", "The remaining notes are on the crystal's structure and ground state.", "The ground state leaves out spin–orbit coupling, which is strong on Rh, and can change or remove the moments, and with them the order and any gap."]}, "run_times": {"this_property": ["Our DFT code, r²SCAN single point with density of states (8 atoms, 9×9×9 k-mesh, 17×17×17 k-mesh for the density of states, spin-polarised): 61 s on 16 vCPUs (AMD EPYC)."]}}